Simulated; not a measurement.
{"formula": "Na5TeO6", "space_group": "C2/m", "property": "plasma frequency and Fermi velocity", "method": {"name": "r²SCAN", "program": "The DFT code and BoltzTraP2 26.3.1", "known_error": "In our tests on 28 metals, its plasma frequencies missed the measured ones by 13% in the median and were mostly too high, most of all in the magnets Fe and FeSn, at 1.7 and 2.6 times the measured."}, "notes": ["BoltzTraP2 interpolated the bands from 1098 irreducible k-points. The sums over the Fermi surface are at 300 K, without spin–orbit coupling. The plasma frequency is Drude's, unscreened. All electrons are taken to have one mean free path λ, which isn't calculated. Correlations that make electrons heavier are left out.", "These are the figures of the magnetic order that is given, and can change much with that order.", "The remaining notes are on the crystal's structure and ground state.", "Without a U, r²SCAN can turn an insulating oxide or halide with moments into a metal.", "r²SCAN can give a metal moments that are too large, or that the real one lacks, and can choose the wrong order."], "caution": "The crystal's structure or ground state is in some doubt; see the notes after the results.", "structure": {"cell": {"a": 5.742, "b": 9.836, "c": 5.643, "beta": 111.37}, "sites": [["Na", "2a", 0, 0, 0], ["Na", "4g", 0, 0.323, 0], ["Na", "4h", 0, 0.1687, 0.5], ["Te", "2d", 0, 0.5, 0.5], ["O", "4i", 0.2946, 0, 0.7063], ["O", "8j", 0.211, 0.3604, 0.7179]], "relaxed_in": "r²SCAN", "starting_structure": "a calculated one from the Alexandria database"}, "values": {"plasma_frequency_eV": 0.45, "rms_fermi_velocity_1e5_m_per_s": 0.44, "resistivity_times_mean_free_path_1e-16_ohm_m2": 113, "lowest_plasma_frequency_eV": 0.32, "highest_plasma_frequency_eV": 0.58, "resistivity_times_mean_free_path_along_best_axis_1e-16_ohm_m2": 71.2, "resistivity_times_mean_free_path_along_worst_axis_1e-16_ohm_m2": 187, "spin_polarisation_of_current_percent": -100}, "ground_state": {"method": "r²SCAN", "program": "dft", "energy_above_hull_meV_per_atom": 36, "magnetic_order": "ferromagnetic", "kind_of_order_is_decided_in_this_method": false}, "notes_on_the_results": {"notes": ["The plasma frequency is 0.58 eV at 7° from [10−1], 0.41 at 6° from [101] and 0.32 along b, with a root mean square of 0.45.", "The resistivity times λ is 71.2 × 10⁻¹⁶ Ω m² at 10° from [10−1], 139 at 9° from [101] and 187 along b, with a harmonic mean of 113.", "The mean plasma frequency is 0.01 eV for the majority spin and 0.45 eV for the minority spin, which add in squares. In these sums the two spins have 0.00 and 0.51 states per eV and atom. With one relaxation time, the current's spin polarisation is 100%, in favour of the minority spin.", "The remaining notes are on the crystal's structure and ground state.", "The magnetic order is undecided, since the lowest states are too close to rank with confidence.", "The ground state's Fermi level lies about 0.2 eV below a gap of about 3.2 eV, with 1 hole between them for every 12 atoms."]}, "run_times": {"this_property": ["r²SCAN single point with band energies, 6 runs (12 atoms, 640 k-points, spin-polarised): from 25 s (bands at 150 k-points) to 66 s (bands at 549 k-points) on 16 vCPUs, summing to 4.0 min.", "BoltzTraP2, band interpolation and Boltzmann transport, 3 runs (12 atoms, 6 bands): from 5 s (150 irreducible k-points) to 8 s (1,098 irreducible k-points) on 4 vCPUs (AMD EPYC), summing to 19 s.", "Together these used 65 vCPU-minutes."]}}